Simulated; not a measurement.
{"fragment": "cyclo[CH2CH2CH2CHCHCH]", "formula": "C6H9", "face": "Ru(10-11)", "about": "Part of a network of reactions for the thermal atomic layer deposition of Ru on itself. The slab was cut from the crystal at rev-vdW-DF2's lattice (a = 2.711, c = 4.276 Å), and is 6.5 Å thick, with its lowest 50% of atoms held. In rev-vdW-DF2 its surface energy is 10% above that of the lowest face that was tried, (0001). In rev-vdW-DF2's tests of this slab with Cl, CO and an adatom, a finer k-mesh than the energies' moved an energy of adsorption by up to 0.02 eV (1.0%), a wider cell (where the site was the same) by 0.008 eV (0.4%), and more held layers by 0.09 eV (4.8%), where the percentages are of those energies' mean size.", "method": "Plane-wave PAW DFT. rev-vdW-DF2 made the structures and vibrations, from starts that learned potentials proposed, and r²SCAN+rVV10, optB88-vdW and RPBE are single points on those structures. optB88-vdW is close kin to rev-vdW-DF2, so their agreement shows little, and RPBE has no dispersion, so it binds large fragments too weakly. A star marks what is adsorbed. Each fragment is alone in its cell on a clean face, where a film that grows is crowded and rough. Energies are electronic, with no zero-point energy unless they say so. The slab is Ru56, with its lowest 28 atoms held, in a cell of 0.93 nm² by 25 Å, with a dipole correction. Its k-mesh is 2×2 shifted for structures and 3×3 for energies, which are extrapolated from a Gaussian smearing of 0.2 eV. Each energy had a search for lower electronic states. rev-vdW-DF2's also tested for a magnet, and the other methods have spin only where it found one. Free molecules and solids were relaxed in rev-vdW-DF2 too, in cells and meshes of their own, and each method has one cutoff for them and the slab. Atoms count as bonded within 1.22 times the sum of their covalent radii plus 0.1 Å, and hollows of different stacking aren't told apart. Wavenumbers are with the slab held still, so by the reduced mass the stretch of a bond to one of its atoms is too low, by up to about half where that atom is much the lighter.", "search": "The learned potential PET-MAD relaxed 112 starts, which were made by docking it at random sites. It then tried 96 changes to the lowest. Another learned potential relaxed 144 more starts. DFT relaxed 5 of the proposed structures.", "known_errors": ["Against 9 binding energies of H, O and small molecules on Ru, Rh and Ir, derived from measurements, the mean absolute error was 0.33 eV (29% of the mean size) in rev-vdW-DF2, 0.49 (43%) in r²SCAN+rVV10, 0.33 (29%) in optB88-vdW and 0.29 (25%) in RPBE. In rev-vdW-DF2, all of them were too strong. RPBE's error is mostly that of NH₃ and two alkanes, which it binds too weakly or not at all. In rev-vdW-DF2, 7 differences between them of over 0.2 eV (0.61 on average) were 25% off, and 100% had the right sign. So rev-vdW-DF2 missed our pass mark (0.2 eV and 25%, with differences under 50% off and 85% right in sign). Trends between faces are barely tested. No measured case had a halogen, a precursor or a large ligand, or was on Mo or a compound.", "A random 75 early fragments were searched again, about three times as hard and from another seed. In rev-vdW-DF2 that found a state over 0.1 eV lower (3% of a mean formation energy) in 6 of them, by at most 0.8 eV. The larger ones among them had had about 50 to 65 starts on PET-MAD, where later ones have 112."], "first_starts_that_became_something_else_on_PET-MAD": {"cyclo[CCH2CH2CH2CHCH]* + H*": 6, "[CH]1[CH]2[CH2][CH2][CH2][CH]12*": 2}, "formation_energy_eV": {"reaction": "6 CH4(g) → cyclo[CH2CH2CH2CHCHCH]* + 7.5 H2(g)", "rev-vdW-DF2": 3.65, "r²SCAN+rVV10": 4.03, "optB88-vdW": 3.84, "RPBE": 6.16, "range": "2.51 eV, 57% of their mean size (0.38 eV without RPBE)", "signs": "agree"}, "in_rev-vdW-DF2": {"bonded": "C to 1 Ru (×5); H to 1 Ru (×2)", "bonds_to_the_slab_Å": {"C1–Ru(s)": [2.17], "C3–Ru(s)": [2.2], "C5–Ru(s)": [2.37], "H7–Ru(s)": [1.84], "C11–Ru(s)": [2.37], "H13–Ru(s)": [1.84], "C14–Ru(s)": [2.2]}, "own_bonds_Å": {"C1–C3": 1.46, "C3–C5": 1.49, "C5–H7": 1.22, "C5–C8": 1.53, "C8–C11": 1.53, "C11–H13": 1.22, "C1–C14": 1.46, "C11–C14": 1.49}, "bader_charge_e": -0.27, "bader_charges_e": {"C1": -0.12, "C3": -0.14, "C5": -0.04, "C8": 0.07, "C11": -0.04, "C14": -0.14}, "work_function_eV": {"clean": 5.2, "with_it": 3.9}, "d_band_centre_of_the_bonded_atoms_when_clean_eV": -1.38, "largest_move_of_a_slab_atom_Å": 0.14, "wavenumbers_cm-1": "86 107 136 190 298 306 378 409 483 498 521 671 712 740 807 819 822 888 903 956 988 1038 1079 1111 1133 1163 1180 1202 1276 1295 1323 1342 1347 1425 1567 1575 1711 1729 2924 2953 2972 2983 2984 2993 2994", "poses_and_their_eV_above_it_on_the_structures_mesh": [["C to 1 Ru (×5); H to 1 Ru (×2)", 0.0], ["C to 2 Ru (×2); H to 1 Ru (×2); C to 1 Ru (×2)", 0.02], ["C to 2 Ru; H to 1 Ru; C to 1 Ru (×2)", 0.07], ["C to 2 Ru (×3)", 0.13], ["C to 2 Ru (×2); H to 1 Ru (×2); C to 1 Ru", 0.16]], "structure_Å": "C1 0.00 0.00 1.87; H2 -1.04 0.00 2.23; C3 0.73 -1.26 1.97; H4 0.12 -2.13 2.23; C5 2.14 -1.27 2.47; H6 2.36 -2.19 3.03; H7 2.99 -1.37 1.60; C8 2.56 0.00 3.21; H9 2.06 0.00 4.20; H10 3.65 0.00 3.38; C11 2.14 1.26 2.47; H12 2.37 2.18 3.03; H13 3.00 1.35 1.60; C14 0.74 1.26 1.97; H15 0.13 2.13 2.23; Ru(s) -0.35 0.00 -0.27; Ru(s) 1.91 -1.43 0.12; Ru(s) 1.91 1.42 0.12"}, "run_times": ["a search for a fragment's poses with the learned potential PET-MAD (71 atoms): 768 s on 16 vCPUs (Intel Xeon).", "relaxations with a learned potential, and not DFT (71 atoms): 19 s on one shared H100.", "rev-vdW-DF2 relaxation of a slab, 6 runs (56 to 71 atoms): 27 to 207 s each on 16 vCPUs (AMD EPYC, Intel Xeon).", "rev-vdW-DF2 single point on a slab, with a search for lower electronic states, 4 runs (56 to 71 atoms): 19 to 703 s each on 16 vCPUs (AMD EPYC, Intel Xeon).", "r²SCAN+rVV10 single point on a slab, with a search for lower electronic states, 2 runs (56 to 71 atoms): 107 to 476 s each on 16 vCPUs (AMD EPYC, Intel Xeon).", "optB88-vdW single point on a slab, with a search for lower electronic states, 2 runs (56 to 71 atoms): 52 to 68 s each on 16 vCPUs (AMD EPYC, Intel Xeon).", "RPBE single point on a slab, with a search for lower electronic states, 2 runs (56 to 71 atoms): 29 to 117 s each on 16 vCPUs (AMD EPYC, Intel Xeon).", "rev-vdW-DF2 force constants of an adsorbate by finite differences in the DFT code, 3 runs (71 atoms): 429 to 1,328 s each on 16 vCPUs (Intel Xeon)."]}